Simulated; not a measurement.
{"formula": "Mn3Ni20P6", "space_group": "Fm-3m", "property": "Raman spectrum", "method": {"name": "harmonic modes at Γ, from force constants by displacements in r²SCAN", "program": "The DFT code, with our own scripts for the modes and their symmetries", "known_error": "In our tests on 8 metals, half of 23 measured Raman lines were met within 2.1%, but three were 13 to 15% off."}, "notes": ["Only a few kinds of bond are examined in naming a mode's motion, so it may also stretch others.", "The lines' areas aren't calculated.", "Scattering by magnons is left out.", "The k-points can move a metal's low modes far: in our tests a denser mesh raised one by half in one metal, and made a large imaginary one real in another.", "The remaining notes are on the crystal's structure and ground state.", "r²SCAN can give a metal moments that are too large, or that the real one lacks, and can choose the wrong order."], "caution": "Some of these results are doubtful; see the notes after them.", "values": {"lines_allowed_by_symmetry": 13, "strongest_line_cm-1": null, "strongest_line_percent_of_area": null, "strongest_line_efficiency_1e-9_per_cm_per_sr": null, "total_efficiency_1e-9_per_cm_per_sr": null, "lines": [{"frequency_cm-1": 109, "symmetry": "T2g", "kinetic_energy_and_motion": "Ni 82%, Mn 18%"}, {"frequency_cm-1": 119, "symmetry": "T2g", "kinetic_energy_and_motion": "Ni 59%, Mn 40%"}, {"frequency_cm-1": 152, "symmetry": "Eg", "kinetic_energy_and_motion": "Ni 67%, P 33%"}, {"frequency_cm-1": 202, "symmetry": "T2g", "kinetic_energy_and_motion": "Ni 66%, Mn 34%"}, {"frequency_cm-1": 206, "symmetry": "A1g", "kinetic_energy_and_motion": "Ni 94%"}, {"frequency_cm-1": 231, "symmetry": "T2g", "kinetic_energy_and_motion": "Ni 88%"}, {"frequency_cm-1": 259, "symmetry": "Eg", "kinetic_energy_and_motion": "Ni 97%"}, {"frequency_cm-1": 263, "symmetry": "T2g", "kinetic_energy_and_motion": "Ni 98%"}, {"frequency_cm-1": 272, "symmetry": "A1g", "kinetic_energy_and_motion": "Ni 94%"}, {"frequency_cm-1": 283, "symmetry": "Eg", "kinetic_energy_and_motion": "Ni 100%"}, {"frequency_cm-1": 379, "symmetry": "Eg", "kinetic_energy_and_motion": "P 64%, Ni 36%; stretches Ni–P"}, {"frequency_cm-1": 399, "symmetry": "A1g", "kinetic_energy_and_motion": "P 88%; stretches Ni–P"}, {"frequency_cm-1": 465, "symmetry": "T2g", "kinetic_energy_and_motion": "P 94%; stretches Ni–P"}], "optical_modes_by_where_symmetry_allows_them": {"Raman": "3A1g + 4Eg + 6T2g", "infrared": "8T1u", "neither Raman nor infrared": "A2g + 2A2u + 2Eu + 4T1g + 4T2u"}}, "structure": {"cell": {"a": 10.956}, "sites": [["Mn", "4a", 0, 0, 0], ["Mn", "8c", 0.25, 0.25, 0.25], ["Ni", "32f", 0.3828, 0.3828, 0.3828], ["Ni", "48h", 0, 0.1745, 0.1745], ["P", "24e", 0.2644, 0, 0]], "relaxed_in": "r²SCAN", "starting_structure": "a calculated one from the Materials Project"}, "ground_state": {"method": "r²SCAN", "program": "dft", "energy_above_hull_meV_per_atom": 0, "magnetic_order": "ferromagnetic"}, "notes_on_the_results": {"notes": ["In r²SCAN the crystal has no gap, so any laser would be in resonance.", "A separate calculation of its harmonic spectrum, by frozen waves, found no imaginary mode at its own wavevectors."]}, "run_times": {"this_property": ["r²SCAN finite-difference Γ-point phonons with their ground state (29 atoms, 7×7×7 k-mesh, spin-polarised): 43 min on 16 vCPUs (Intel Xeon)."]}}